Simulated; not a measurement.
{"formula": "Pd4CuAg4", "space_group": "I4/mmm", "property": "optical response and colour of a metal", "method": {"name": "r²SCAN", "program": "dft", "known_error": "In our tests on 21 metals, its reflectance near 633 nm missed the measured one by 4 percentage points in the median, but by 19 to 28 in copper, TiN and AuAl₂, and in an earlier test by 38 in VN."}, "notes": ["The spectrum is that of independent particles, without local fields or spin–orbit coupling. The free electrons' damping isn't calculated, but taken as 0.1 eV. The transitions between bands are smeared by 0.1 eV, and their lifetimes, which would smooth peaks and dips, are left out.", "A reflectance is a flat surface's at normal incidence, and the colour is that of its mirror reflection in daylight. They and ε are means over polarisations. The film is free-standing and has that mean ε, and the sunlight is AM1.5G. The sphere is far smaller than the wavelength, and a value for a range is a mean over photon energy.", "r²SCAN puts the filled d bands of Ag too high, so any transitions from them begin too low, in a true metal by some tenths of an eV.", "The lowest plasmon is taken as the first energy at which ε₁ rises through zero with an ε₂ under 2, or under 5 if that zero is sharp."], "values": {"unscreened_plasma_energy_of_free_electrons_eV": 6.09, "polarisation_of_plasmon_and_onset": "none, as they are those of the mean ε", "lowest_plasmon_eV": null, "interband_onset_eV": null, "reflectance_percent": {"450 nm": 51, "550 nm": 57, "633 nm": 60, "650 nm": 61}, "permittivity_at_633_nm": {"ε1": -7.1, "ε2": 15}, "interband_ε2": {"0.5 eV": 24, "0.75 eV": 19, "1 eV": 18, "1.25 eV": 21, "1.5 eV": 20, "2 eV": 14, "3 eV": 9.8, "5 eV": 4.6}, "plasmonic_quality_−ε1/ε2_at_633_nm": 0.47, "colour_CIELAB": {"L*": 80, "a*": 0, "b*": 6, "C*": 6}, "sunlight_absorbed_by_an_opaque_piece_percent": 36, "daylight_through_a_10_nm_film_percent": 30, "width_of_hyperbolic_range_eV": 0.0, "absorption_of_a_small_sphere_in_water_um2_per_um3": {"400 to 700 nm": 22, "700 to 1350 nm": 5.8}, "mean_interband_ε2_from_800_to_2500_nm": 20}, "structure": {"cell": {"a": 8.352, "c": 4.009}, "sites": [["Pd", "8i", 0.3325, 0, 0], ["Cu", "2a", 0, 0, 0], ["Ag", "8h", 0.3352, 0.3352, 0]], "relaxed_in": "r²SCAN", "starting_structure": "a calculated one from the Alexandria database"}, "ground_state": {"method": "r²SCAN", "program": "dft", "energy_above_hull_meV_per_atom": 42, "magnetic_order": "none"}, "notes_on_the_results": {"notes": ["The free electrons' plasma energy is 6.09 eV (6.1 across c and 6.2 along c). The mean ε₁ first rises through zero at 6.84 eV, but with an ε₂ of 2.3 that is too damped to count as a plasmon. With such a loss a zero counts only if its width is under a fifth of its energy, and this one's width is 3.39 eV. The mean ε has no plasmon up to 24 eV.", "The mean ε₂ of the transitions between bands is already over 1 at 0.3 eV, the lowest energy that is looked at, so no onset is given.", "At 633 nm, depending on the polarisation, it reflects 61% across c and 59% along c, a contrast of 2 points.", "The absorption of a small sphere of it in water has no strong, clear peak between 0.5 and 5 eV, but rises to 104 μm² per μm³ by 5 eV. The sphere's plasmon needs ε₁ near −3.5 and a small ε₂.", "From 6.78 eV to 6.86 eV, ε₁ is negative for one polarisation and positive for another. But to count as hyperbolic it has to be larger in size than ε₂ in both, and no such range is 0.05 eV wide. Within that stretch it comes nearest at 6.82 eV, where ε is −0.07 + 2.3i across c and 0.07 + 2.4i along c."]}, "run_times": {"this_property": ["r²SCAN single point with independent-particle optics (9 atoms, 648 k-points, 149 bands, k·p interpolation between the k-points): 2.2 min on 4 vCPUs (Intel Xeon)."]}}